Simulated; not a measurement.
{"formula": "Y2Ti3Si4", "space_group": "P2_1/c", "property": "surface energy and work function", "of": {"face": "(0 0 1)", "terminations": ["Ti, with Y at 0.44 Å beneath it as cut", "Y, with 2 Si at 0.41 Å beneath it as cut"]}, "method": {"name": "r²SCAN on a slab", "program": "dft", "known_error": "In our r²SCAN tests on four faces of Fe and Ni, work functions were 0.25 to 1.0 eV too low, and Fe's mean surface energy matched measurement; other magnets' are untested."}, "notes": ["The slab was started in the crystal's magnetic order, and no other was tried at the face.", "The surface stress is rough: in our test on one face of a metal, it went from 0.8 to 1.9 N/m with the mesh and the thickness.", "The moments are sizes, for each element's outermost atoms, however deep those lie. Each is within a sphere whose radius is about 0.4 of its atom's shortest bond, so a change in that bond at the face changes the value by that alone.", "The slab's two sides differ, so its energy and stress are their means, and any pair of numbers is in the order of the terminations.", "The slab is bare and stoichiometric. A learned potential (PET-OMat) chose its cut and starting positions, from which r²SCAN relaxed it, with its middle held. A reconstruction may have been missed, and no other thickness was tried."], "caution": "The crystal's structure or ground state is in some doubt; see the notes after the results.", "values": {"mean_surface_energy_J_per_m2": 1.78, "work_function_eV": [3.24, 3.59], "mean_tensile_surface_stress_averaged_over_directions_N_per_m": 1.4, "outer_atoms_move_out_from_slab_middle_A": [{"Ti": -0.2}, {"Y": -0.01}], "moment_within_spheres_of_topmost_atoms_μB": [{"Ti": 1.31}, {"Ti": 0.19}], "their_moment_within_spheres_in_the_crystal_μB": [{"Ti": 0.49}, {"Ti": 0.17}]}, "structure": {"cell": {"a": 7.051, "b": 7.051, "c": 6.852, "beta": 108.88}, "sites": [["Y", "4e", 0.3096, 0.1694, 0.4327], ["Ti", "2a", 0, 0, 0], ["Ti", "4e", 0.2429, 0.6763, 0.2506], ["Si", "4e", 0.0022, 0.1238, 0.63], ["Si", "4e", 0.4164, 0.5403, 0.6298]], "relaxed_in": "r²SCAN", "starting_structure": "a calculated one from the Alexandria database", "slab": {"atoms": 36, "thickness_A": 13.0, "surface_cell": {"a": 7.05, "b": 7.05, "gamma": 90.0}}}, "ground_state": {"method": "r²SCAN", "program": "dft", "energy_above_hull_meV_per_atom": 0, "magnetic_order": "ferromagnetic"}, "notes_on_the_results": {"notes": ["The cut breaks 14.1 Ti–Si (2.65 to 2.80 Å), 12.1 Y–Si (2.92 to 3.13 Å), 12.1 Y–Ti (3.29 to 3.40 Å), 6.0 Y–Y (3.49 to 3.61 Å), 4.0 Si–Si (2.49 to 2.50 Å) and 4.0 Ti–Ti (3.03 to 3.05 Å) bonds per nm², for the two new faces together.", "Another cut of this face gives 1.77 J/m².", "The remaining notes are on the crystal's structure and ground state.", "DFT often gives a metal weak moments that the real one lacks, so this one's may not be real."]}, "run_times": {"this_property": ["The learned potential PET-OMat, first guess at the structure, which DFT may not use (18 atoms): 5 s on 4 vCPUs (AMD EPYC).", "The learned potential PET-OMat, screening and relaxations of candidate slabs, 3 runs (at most 96 atoms): from 43 s (1 face) to 2.1 min (15 faces) on 16 vCPUs (Intel Xeon), summing to 3.9 min.", "r²SCAN relaxation in a fixed cell, 6 runs (spin-polarised, cell with vacuum): from 2.4 min (36 atoms, 36 k-points, 5 steps) to 10 min (72 atoms, 18 k-points, 6 steps) on 16 vCPUs (Intel Xeon), summing to 33 min.", "r²SCAN single point, 10 runs (spin-polarised): from 46 s (36 atoms, 64 k-points, cell with vacuum) to 11 min (72 atoms, 40 k-points, cell with vacuum) on 16 vCPUs, summing to 43 min.", "Together these used 21 vCPU-hours.", "These runs were for 5 cuts of its faces together."]}}